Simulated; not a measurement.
{"formula": "Ca2LaZn2In2", "space_group": "R-3m", "property": "orbital make-up of the electronic states", "method": {"name": "r²SCAN, with Löwdin's projections of the states", "program": "our DFT code", "known_error": "In our tests on 61 crystals, our DFT code and VASP agreed within 0.05 eV on a centre and 1 point on a share nine times in ten, but another choice of orbitals often changes a share by 10 to 60% of itself, and typically moves a centre by 0.1 eV, or by 0.3 for an early metal's d and 0.7 for a metal's p."}, "notes": ["Our DFT code projects the states on free atoms' orbitals, made orthogonal by Löwdin's method, and our own script averages over energy, so counts and shares are approximate.", "A shell's centre is the mean energy of the middle 80% of its filled states, over all its element's atoms, and its marks are the means around their 10% and 90% points. Its count includes its share of the bonds, so a formally empty shell has one too.", "In our tests against measurement (in arXiv:1505.05245 and arXiv:2007.11150), r²SCAN put the d states of Zn and Cd 1.6 to 3.2 eV too high.", "Energies are from the Fermi level, and states are counted down to −12 eV, or −17 for La 5d, Zn 3d, In 5s and In 5p. A shell may have gaps between its marks, so its centre is a mean and needn't be a level. Weight in a distant band can pull a mark far out, and the centre too.", "Densities of states are of both spins, and are converged to about 5%, except beside narrow peaks and in dips. Those at the Fermi level are averaged over about 0.1 eV, so beside a steep edge they take in its tail.", "The rest of the states lies in shells that aren't named, such as most elements' outer s, or in no orbital, as between the atoms. Most metals' empty p shells aren't projected on, so their neighbours' counts and shares take in part of that weight.", "The empty d shell of Ca is projected on for the shares, and not for the counts.", "The d shells of Ca and La are wide enough to take in part of the neighbours' states, so their weight in the filled states and at the Fermi level can be too high.", "The f shell of La is empty in the free atom, so its count is mixed in from other states, and its weight in the filled states and at the Fermi level depends much on the projection.", "These states are calculated without spin–orbit coupling, which would split In 5p."], "structure": {"cell": {"a": 4.733, "c": 29.752}, "sites": [["Ca", "6c", 0, 0, 0.1266], ["La", "3a", 0, 0, 0], ["Zn", "6c", 0, 0, 0.3988], ["In", "6c", 0, 0, 0.2609]], "relaxed_in": "r²SCAN", "starting_structure": "a calculated one from the Alexandria database"}, "values": {"filled_shells": {"La 5d": {"electrons_per_atom": 2.3, "centre_eV": -1.95, "lower_mark_eV": -5.8, "upper_mark_eV": -0.3}, "La 4f": {"electrons_per_atom": 0.1, "centre_eV": -1.29, "lower_mark_eV": -4.2, "upper_mark_eV": -0.2}, "Zn 3d": {"electrons_per_atom": 10.0, "centre_eV": -7.43, "lower_mark_eV": -7.6, "upper_mark_eV": -7.3}, "In 5s": {"electrons_per_atom": 1.4, "centre_eV": -5.79, "lower_mark_eV": -7.7, "upper_mark_eV": -2.8}, "In 5p": {"electrons_per_atom": 3.4, "centre_eV": -1.77, "lower_mark_eV": -4.6, "upper_mark_eV": -0.6}}, "states_at_the_fermi_level_per_eV_per_atom": 0.37, "mean_states_per_eV_per_atom_in_ranges_from_the_fermi_level": {"−1.5 to 0 eV": 0.59, "−0.3 to 0 eV": 0.36, "0 to 0.3 eV": 0.46, "0 to 1.5 eV": 0.61}, "shares_at_the_fermi_level_percent": {"La 5d": 35, "Ca 3d": 27, "In 5p": 17, "La 4f": 3, "In 5s": 1, "Zn 3d": 1, "the rest": 17}, "states_at_the_fermi_level_per_eV_per_atom_of_its_element": {"Ca 3d": 0.35, "La 5d": 0.91, "La 4f": 0.068, "Zn 3d": 0.007, "In 5s": 0.007, "In 5p": 0.22}}, "ground_state": {"method": "r²SCAN", "program": "our DFT code", "energy_above_hull_meV_per_atom": 63, "magnetic_order": "none"}, "notes_on_the_results": {"notes": ["Within 1.5 eV of the Fermi level the density of states, per eV and atom and averaged over about 0.1 eV, is highest (1.08) at −0.75 eV. It stays above half of that from −1.53 to −0.53 eV, which reaches beyond those 1.5 eV. Within 1.5 eV of the Fermi level it is lowest (0.33) at −0.40 eV."]}, "run_times": {"this_property": ["Our DFT code, r²SCAN single point with density of states, 2 runs (7 atoms, 9×9×9 k-mesh, 16×16×16 k-mesh for the density of states): 20 to 28 s each on 16 vCPUs (AMD EPYC).", "Of these, the runs added for the analysis of the shells (methods run: r²SCAN) used 5.3 vCPU-minutes.", "Of these, the runs added for the analysis of the Fermi level (methods run: r²SCAN) used 7.5 vCPU-minutes.", "A calculation may also rest on runs that weren't added for it."]}}